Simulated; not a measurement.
{"material": "amorphous B₅₈Al₂₀Ti₁₂Si₁₀ oxide", "family": "silicate glasses and oxynitrides", "design": {"base": "B", "second": "Al", "second_percent": 20, "third": "Si", "third_percent": 10, "fourth": "Ti", "fourth_percent": 12, "nitrogen": 0}, "nominal_atomic_percent": {"Al": 7.66, "B": 22.22, "O": 61.69, "Si": 3.83, "Ti": 4.6}, "method": "One cell of this glass, which learned potentials quenched from the melt and DFT then relaxed. One cell's values scatter about the glass's. Springs kept the hot anions from pairing. So fast a quench leaves more disorder than a real glass has, and the composition may really crystallise or unmix. VASP then calculated the cells in r²SCAN+rVV10 at one k-point, without spin. A cell counts as relaxed if no force is over 0.15 eV/Å. A learned potential proposes how the ions follow a strain or a field, and directions in which it slides are pinned. That can leave one cell's modulus a fifth too high. The moduli are Voigt's averages, an upper bound. Neighbours are counted within 1.32 times the cation's usual distance to its three nearest anions, and their means are over the cations. The mean bond length averages each kind of bond's median. The formation energy is from the elements' crystals and molecules, whose runs had their own cutoff and k-meshes, with no correction. The electrons' responses are plain r²SCAN's. The spectrum is of independent electrons on a finer mesh, with the empty bands raised by HSE06's shift. Tauc's line is fitted where α is 30,000 to 200,000 per cm, and no gap is given where it ends well below the cells' lowest transitions. The index is at 633 nm, from ε∞ in a finite field, with that spectrum's dispersion.", "check_against_measurements": {"summary": "Against measurements on dense films and bulk glasses of oxides and oxynitrides, this method's mean error, and its root-mean-square error in a change, were: density 1% low and 5% (45 cases); Young's modulus 18% low and 21% (29 cases); index 1% high and 3% (34 cases); dielectric constant κ 3% low and 37% (76 cases); Tauc gap 13% low and 23% (31 cases, and 1 with no value). Over amorphous materials of all sorts, they were 1% high and 2% for 50 bond lengths, and 1% high and 13% for 53 coordination numbers. No formation energy or thermal conductivity was compared.", "properties": {"density": {"bar": "met", "least_change_taken_as_resolved": "12%"}, "Young's modulus": {"bar": "missed, with an error in a change of 21% (23% among films), against a bar of 11% and 64% for predicting no change", "least_change_taken_as_resolved": "26%"}, "refractive index": {"bar": "missed, with an error in a change of 4.1% among films, against a bar of 3.5% and 19% for predicting no change", "least_change_taken_as_resolved": "7%"}, "dielectric constant κ": {"bar": "missed, with an error in a change of 37% (45% among films), against a bar of 15% and 90% for predicting no change", "least_change_taken_as_resolved": "57%"}, "Tauc gap": {"bar": "missed, with an error in a change of 23%, against a bar of 9% and 39% for predicting no change", "least_change_taken_as_resolved": "26%"}, "mean bond length": {"bar": "missed, with an error in a change of 2.7% among films, against a bar of 2% and 22% for predicting no change", "least_change_taken_as_resolved": "4%"}, "mean coordination number": {"bar": "missed, with an error in a change of 13% (15% among films), against a bar of 10% and 69% for predicting no change", "least_change_taken_as_resolved": "17%"}}}, "atoms_in_the_cell": {"Al": 8, "B": 22, "O": 61, "Si": 4, "Ti": 4}, "density_g_per_cm3": 2.255, "youngs_modulus_gpa": 55.42, "mean_coordination": 3.658, "mean_bond_length_angstrom": 1.583, "formation_energy_ev_per_atom": -2.78, "static_dielectric_constant": 5.173, "refractive_index": 1.577, "tauc_gap_ev": 4.156, "bulk_modulus_gpa": 34.317, "shear_modulus_gpa": 22.513, "electronic_dielectric_constant": 2.441, "hse06_gap_between_levels_at_gamma_ev": 4.437, "failures": [], "structure_from_the_learned_potential": {"cubic_cell_side_angstrom": 10.881, "positions_angstrom": {"Al": [[9.59, 4.261, 2.696], [0.588, 9.561, 8.642], [6.79, 0.046, 7.855], [5.948, 1.621, 4.445], [3.114, 5.587, 8.18], [0.058, 1.449, 10.232], [8.7, 4.236, 10.845], [3.466, 0.336, 3.989]], "B": [[7.555, 2.277, 1.997], [0.153, 5.742, 7.215], [0.07, 5.682, 0.702], [9.408, 8.206, 4.509], [0.875, 8.346, 4.699], [2.258, 7.078, 6.257], [10.619, 9.82, 3.238], [2.234, 10.566, 10.517], [5.489, 6.554, 3.237], [9.131, 6.018, 8.648], [3.677, 3.289, 4.402], [5.12, 7.856, 1.242], [4.166, 3.013, 10.36], [3.468, 9.688, 1.47], [8.843, 10.239, 9.405], [8.646, 1.425, 0.063], [1.219, 7.066, 9.968], [5.888, 9.987, 5.599], [0.737, 0.935, 2.117], [2.216, 0.024, 6.673], [8.514, 6.058, 4.458], [6.937, 2.684, 7.133]], "O": [[6.512, 2.623, 5.796], [9.336, 0.351, 10.364], [1.451, 6.383, 7.095], [2.705, 10.805, 5.443], [0.069, 4.457, 6.92], [10.571, 7.879, 5.18], [4.258, 8.791, 0.783], [9.538, 5.636, 3.727], [7.879, 6.603, 8.642], [4.492, 2.263, 9.268], [5.06, 0.103, 7.892], [9.446, 4.978, 9.433], [10.078, 6.525, 7.766], [0.92, 9.264, 3.696], [0.747, 1.605, 0.969], [7.614, 5.111, 4.916], [8.196, 3.509, 1.835], [5.981, 6.273, 6.874], [1.125, 4.881, 1.017], [2.395, 3.616, 4.118], [8.309, 7.402, 4.702], [2.054, 7.796, 5.155], [5.041, 3.369, 0.443], [5.907, 5.404, 2.621], [9.334, 2.563, 10.616], [1.022, 10.786, 9.879], [3.672, 5.568, 1.053], [4.684, 5.571, 9.028], [5.338, 10.873, 4.693], [4.208, 2.042, 4.05], [1.395, 8.134, 9.242], [0.483, 2.335, 8.794], [10.63, 10.88, 2.403], [7.024, 10.279, 6.236], [7.012, 4.755, 10.46], [4.502, 4.129, 5.07], [9.761, 9.557, 8.729], [3.575, 6.884, 6.734], [2.86, 3.5, 10.432], [7.653, 1.347, 0.963], [6.766, 4.026, 7.53], [5.173, 8.818, 5.844], [5.235, 7.727, 2.635], [10.711, 3.145, 3.348], [3.787, 10.264, 2.617], [0.235, 6.86, 0.029], [5.279, 6.467, 4.606], [7.531, 10.2, 9.219], [2.679, 1.11, 7.527], [2.249, 9.99, 0.858], [0.871, 2.171, 5.658], [5.784, 6.988, 0.436], [6.929, 1.969, 3.12], [9.417, 9.25, 3.625], [2.669, 4.038, 7.573], [3.386, 0.046, 9.915], [7.382, 1.72, 7.882], [1.633, 1.264, 3.207], [9.744, 5.208, 1.135], [2.126, 5.946, 9.754], [1.344, 10.0, 7.16]], "Si": [[2.509, 4.922, 0.2], [3.901, 0.89, 8.621], [5.051, 7.268, 6.004], [1.106, 2.583, 4.121]], "Ti": [[5.493, 5.167, 0.85], [6.117, 4.69, 5.734], [6.481, 5.46, 8.794], [1.216, 2.989, 7.323]]}}, "structure_relaxed_by_dft": {"cubic_cell_side_angstrom": 10.848, "positions_angstrom": {"Al": [[9.552, 4.259, 2.689], [0.57, 9.518, 8.595], [6.753, 0.024, 7.85], [5.934, 1.623, 4.445], [3.117, 5.56, 8.147], [0.04, 1.444, 10.19], [8.676, 4.225, 10.815], [3.472, 0.342, 3.958]], "B": [[7.522, 2.276, 1.99], [0.162, 5.733, 7.191], [0.07, 5.677, 0.688], [9.37, 8.198, 4.535], [0.883, 8.336, 4.689], [2.267, 7.063, 6.239], [10.567, 9.808, 3.236], [2.205, 10.531, 10.479], [5.468, 6.522, 3.233], [9.11, 6.025, 8.633], [3.664, 3.292, 4.399], [5.117, 7.819, 1.22], [4.163, 2.992, 10.321], [3.474, 9.66, 1.443], [8.79, 10.162, 9.376], [8.593, 1.418, 0.044], [1.23, 7.049, 9.915], [5.877, 9.963, 5.593], [0.736, 0.939, 2.1], [2.191, 0.033, 6.626], [8.488, 6.046, 4.457], [6.913, 2.66, 7.157]], "O": [[6.483, 2.598, 5.818], [9.281, 0.349, 10.297], [1.462, 6.356, 7.064], [2.698, 10.784, 5.404], [0.07, 4.448, 6.888], [10.547, 7.878, 5.195], [4.264, 8.762, 0.747], [9.508, 5.65, 3.7], [7.861, 6.62, 8.635], [4.484, 2.256, 9.217], [5.024, 0.083, 7.855], [9.422, 4.973, 9.408], [10.065, 6.526, 7.751], [0.911, 9.244, 3.673], [0.75, 1.601, 0.948], [7.603, 5.072, 4.897], [8.162, 3.51, 1.817], [5.985, 6.248, 6.866], [1.13, 4.883, 1.014], [2.377, 3.616, 4.121], [8.278, 7.383, 4.738], [2.068, 7.788, 5.137], [5.035, 3.337, 0.448], [5.895, 5.367, 2.633], [9.299, 2.554, 10.576], [0.991, 10.74, 9.838], [3.681, 5.554, 1.045], [4.67, 5.538, 9.012], [5.324, 10.843, 4.683], [4.202, 2.051, 4.038], [1.425, 8.117, 9.188], [0.482, 2.336, 8.768], [10.582, 0.02, 2.398], [7.019, 10.252, 6.229], [6.998, 4.731, 10.427], [4.489, 4.131, 5.073], [9.714, 9.477, 8.707], [3.581, 6.86, 6.724], [2.853, 3.476, 10.403], [7.604, 1.344, 0.952], [6.757, 4.012, 7.538], [5.163, 8.795, 5.85], [5.204, 7.689, 2.617], [10.668, 3.136, 3.334], [3.803, 10.257, 2.577], [0.233, 6.849, 10.846], [5.274, 6.451, 4.605], [7.471, 10.111, 9.209], [2.651, 1.118, 7.489], [2.236, 9.942, 0.848], [0.86, 2.138, 5.637], [5.799, 6.943, 0.427], [6.919, 1.978, 3.129], [9.369, 9.244, 3.645], [2.669, 4.01, 7.542], [3.353, 0.07, 9.883], [7.354, 1.692, 7.91], [1.64, 1.27, 3.184], [9.714, 5.198, 1.127], [2.131, 5.922, 9.712], [1.306, 9.983, 7.112]], "Si": [[2.515, 4.905, 0.196], [3.874, 0.891, 8.579], [5.055, 7.247, 6.002], [1.096, 2.572, 4.107]], "Ti": [[5.503, 5.13, 0.858], [6.114, 4.658, 5.733], [6.467, 5.462, 8.778], [1.207, 2.981, 7.291]]}}, "run_times": ["melt and quench on the learned potential PET-MAD-S 1.6 (with VASP's single points, to correct its pressure), 6 runs (99 to 102 atoms): 8,698 to 19,456 s each on 4 vCPUs (AMD EPYC).", "r²SCAN+rVV10 relaxation in VASP, 6 runs (99 to 102 atoms): 386 to 2,133 s each on 16 vCPUs (AMD EPYC).", "r²SCAN response to a field in VASP, 4 runs (99 to 102 atoms): 666 to 1,868 s each on 16 vCPUs (AMD EPYC, Intel Xeon).", "r²SCAN response to a field in VASP (again, by damped steps, as the Born charges had missed their sum rule), 2 runs (99 atoms): 2,324 to 2,657 s each on 16 vCPUs (AMD EPYC).", "r²SCAN+rVV10 force constants in VASP, 4 runs (99 to 102 atoms): 571 to 822 s each on 16 vCPUs (AMD EPYC, Intel Xeon).", "r²SCAN+rVV10 elastic constants in VASP, 6 runs (99 to 102 atoms): 805 to 1,312 s each on 16 vCPUs (AMD EPYC, Intel Xeon).", "HSE06 levels in VASP, 4 runs (99 to 102 atoms): 132 to 157 s each on 16 vCPUs (AMD EPYC, Intel Xeon).", "r²SCAN optical spectrum in VASP, 4 runs (99 to 102 atoms): 400 to 913 s each on 16 vCPUs (AMD EPYC, Intel Xeon)."]}